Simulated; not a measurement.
{"formula": "Ti2Ge3Si", "space_group": "Pmma", "property": "dilute substitutional solute", "of": {"solute": "V"}, "method": {"name": "r²SCAN supercell, relaxed in a fixed cell and corrected for its strain", "program": "dft", "known_error": "In pure non-magnetic metals, plain r²SCAN missed 22 measured heats of solution by 0.13 eV on average and up to 0.5, 32 changes of volume by 0.6 Å³ and up to 3.8, with transition metals' the worst, and 18 bindings with a vacancy by 0.07 eV and up to 0.2, and all three heats at saturation were 0.3 to 0.7 eV too high; no compound was checked."}, "notes": ["One atom of V took the place of one of Ti or Ge or Si in a supercell of 96 atoms that repeats every 10.3 Å, and the atoms were relaxed in the fixed cell. Each of six unlike sites was calculated.", "No site between the atoms was calculated. Each relaxation kept its starting symmetry, so a lower form with less would have been missed. Zero-point motion and the entropy of vibrations are left out.", "An element's sites are numbered in the order in which the structure lists them."], "values": {"replaces": "Ti", "site": ["Ti", "2e", 0.25, 0, 0.1079], "heat_of_solution_from_its_element_eV": -0.07, "chemical_potential_of_the_replaced_atom_for_that_heat_from_its_element_eV": -1.33, "heat_of_solution_at_saturation_eV": 0.95, "change_of_volume_Å3_per_solute_atom": -3.3}, "structure": {"cell": {"a": 3.639, "b": 3.61, "c": 14.252}, "sites": [["Ti", "2e", 0.25, 0, 0.1079], ["Ti", "2f", 0.25, 0.5, 0.6076], ["Ge", "2e", 0.25, 0, 0.4379], ["Ge", "2e", 0.25, 0, 0.7497], ["Ge", "2f", 0.25, 0.5, 0.9379], ["Si", "2f", 0.25, 0.5, 0.2499]], "relaxed_in": "r²SCAN", "starting_structure": "an ordered model of a disordered alloy, made by putting other elements into a structure from the Materials Project or the Crystallography Open Database and relaxing it with the learned potential PET-OMat"}, "ground_state": {"method": "r²SCAN", "program": "dft", "energy_above_hull_meV_per_atom": 54, "magnetic_order": "none"}, "notes_on_the_results": {"notes": ["Its heat of solution on Ti1 is −0.07 eV, counted from bcc V (space group Im-3m), so dissolving it gives off heat. That is for the growth of the host that favours the solute most, with a chemical potential, counted from the element at 0 K, of −1.33 eV for Ti, in equilibrium with elemental Ge and solid TiSi from the Materials Project. It would be −0.07 eV on Ti2, 0.42 eV on Ge1, 0.43 eV on Ge3, 0.47 eV on Si and 0.68 eV on Ge2, in the growth that favours each. At saturation the heat on Ti1 is 0.95 eV, with chemical potentials, counted from the elements at 0 K, of −1.01 eV for V and −1.33 eV for Ti, in equilibrium with elemental Ge, solid Ti₅Ge₄ from the Materials Project and solid Ti₂V₃Si₄ from Alexandria. That heat depends on how stable solid Ti₂V₃Si₄ really is, for which only a predicted structure was used. The higher that is, the less dissolves. The host lies 54 meV per atom above its competing phases, which set the chemical potentials. Its own atoms' are on average that much higher, and one element's may be several times that, which would shift the heats.", "Relaxing moves the nearest atoms: 8 Ge by 0.02 Å inwards on average; 2 Si by 0.01 Å inwards on average. By the cell's stress and the host's bulk modulus, each atom of V would shrink the crystal by 3.3 Å³, or 21% of a mean atom's volume. The V has next to no moment."]}, "run_times": {"this_property": ["Choice of a supercell: 2 s on 16 vCPUs (Intel Xeon).", "r²SCAN single point, 11 runs: from 13 s (12 atoms, 864 k-points) to 5.1 min (96 atoms, 16 k-points, spin-polarised) on 16 vCPUs (AMD EPYC), summing to 30 min.", "r²SCAN single point, 4 runs (96 atoms, 108 k-points, spin-polarised): 5.9 to 7.5 min each on 32 vCPUs (AMD EPYC), summing to 27 min.", "r²SCAN relaxation in a fixed cell, 20 runs (96 atoms, 16 k-points): from 94 s (4 steps) to 8.7 min (spin-polarised, 6 steps) on 16 vCPUs (AMD EPYC), summing to 74 min.", "Together these used 42 vCPU-hours.", "Its runs, timed or not, include those on the perfect crystal, but not any shared ones behind its elements' energies and its competing phases."]}}